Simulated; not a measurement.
{"formula": "C6H2ClLi2N9", "space_group": "P1", "property": "electric field gradients and quadrupole couplings", "method": {"name": "r²SCAN+rVV10", "program": "dft", "known_error": "In our tests on 74 crystals, 83 quadrupole couplings of various elements lay typically 10% from the measured ones, and within 25% four times in five, though small ones can be far off."}, "notes": ["The gradients are for atoms at rest. Vzz is the tensor's principal value of largest size. A coupling is the size of eQVzz/h, for the isotope's tabulated quadrupole moment Q (Stone, IAEA, INDC(NDS)-0833, 2021). A site's number counts its element's sites in the structure's order.", "Our tests had no ²H, and no ¹⁴N in a molecule. Where water or a CH₃, NH₃ or NH₄ group turns, a measured coupling is an average, and can be far smaller.", "The remaining notes are on the crystal's structure and ground state.", "The gap in r²SCAN+rVV10 is typically 20 to 30% too narrow, by our tests."], "caution": "Some of these results are doubtful; see the notes after them.", "structure": {"cell": {"a": 6.6, "b": 8.559, "c": 8.559, "alpha": 60.34, "beta": 86.47, "gamma": 88.46}, "sites": [["Li", "1a", 0, 0, 0], ["Li", "1a", -0.0153, 0.1014, 0.356], ["Li", "1a", 0.4848, 0.8412, 0.25], ["Li", "1a", 0.4982, 0.304, 0.1289], ["C", "1a", 0.4645, 0.4294, 0.5953], ["C", "1a", 0.4634, 0.5969, 0.7672], ["C", "1a", 0.4681, 0.2296, 0.5004], ["C", "1a", 0.4683, 0.8907, 0.6732], ["C", "1a", 0.4761, 0.5291, 0.2944], ["C", "1a", 0.4756, 0.6962, 0.9707], ["C", "1a", 0.9678, 0.5643, 0.4821], ["C", "1a", 0.9653, 0.7361, 0.6498], ["C", "1a", 0.973, 0.4697, 0.2824], ["C", "1a", 0.9738, 0.6434, 0.943], ["C", "1a", 0.9749, 0.2662, 0.5845], ["C", "1a", 0.9742, 0.9427, 0.7435], ["N", "1a", 0.4619, 0.2551, 0.6399], ["N", "1a", 0.4573, 0.4491, 0.7449], ["N", "1a", 0.4646, 0.0594, 0.5238], ["N", "1a", 0.462, 0.761, 0.6265], ["N", "1a", 0.472, 0.5688, 0.431], ["N", "1a", 0.4761, 0.3589, 0.3247], ["N", "1a", 0.4703, 0.5547, 0.9408], ["N", "1a", 0.4761, 0.8694, 0.8352], ["N", "1a", 0.4802, 0.6804, 0.1344], ["N", "1a", 0.9608, 0.7134, 0.5027], ["N", "1a", 0.9693, 0.6107, 0.3061], ["N", "1a", 0.9676, 0.5971, 0.814], ["N", "1a", 0.9719, 0.4024, 0.6222], ["N", "1a", 0.967, 0.9109, 0.6048], ["N", "1a", 0.9742, 0.4929, 0.1113], ["N", "1a", 0.9791, 0.8074, 0.9188], ["N", "1a", 0.9787, 0.1037, 0.7323], ["N", "1a", 0.9748, 0.2956, 0.413], ["H", "1a", 0.4406, 0.328, 0.8585], ["H", "1a", 0.4613, 0.053, 0.409], ["H", "1a", 0.9455, 0.8279, 0.3841], ["H", "1a", 0.9762, 0.3797, 0.1014], ["Cl", "1a", 0.2447, 0.092, 0.1549], ["Cl", "1a", 0.7444, 0.0771, 0.1712]], "relaxed_in": "r²SCAN+rVV10", "starting_structure": "a calculated one from the Materials Project"}, "values": {"sites": {"Li1": {"Vzz_1e21_V_per_m2": 0.155, "asymmetry": 0.45, "isotope": "7Li", "quadrupole_coupling_size_MHz": 0.15, "highest_NQR_line_MHz": 0.077}, "Li2": {"Vzz_1e21_V_per_m2": 0.165, "asymmetry": 0.46, "isotope": "7Li", "quadrupole_coupling_size_MHz": 0.159, "highest_NQR_line_MHz": 0.082}, "Li3": {"Vzz_1e21_V_per_m2": 0.167, "asymmetry": 0.19, "isotope": "7Li", "quadrupole_coupling_size_MHz": 0.161, "highest_NQR_line_MHz": 0.081}, "Li4": {"Vzz_1e21_V_per_m2": 0.181, "asymmetry": 0.47, "isotope": "7Li", "quadrupole_coupling_size_MHz": 0.175, "highest_NQR_line_MHz": 0.091}, "C1": {"Vzz_1e21_V_per_m2": 2.47, "asymmetry": 0.58}, "C2": {"Vzz_1e21_V_per_m2": 2.36, "asymmetry": 0.63}, "C3": {"Vzz_1e21_V_per_m2": 2.38, "asymmetry": 0.64}, "C4": {"Vzz_1e21_V_per_m2": 2.35, "asymmetry": 0.75}, "C5": {"Vzz_1e21_V_per_m2": 2.7, "asymmetry": 0.39}, "C6": {"Vzz_1e21_V_per_m2": 2.73, "asymmetry": 0.39}, "C7": {"Vzz_1e21_V_per_m2": 2.41, "asymmetry": 0.7}, "C8": {"Vzz_1e21_V_per_m2": 2.43, "asymmetry": 0.59}, "C9": {"Vzz_1e21_V_per_m2": 2.3, "asymmetry": 0.72}, "C10": {"Vzz_1e21_V_per_m2": 2.37, "asymmetry": 0.7}, "C11": {"Vzz_1e21_V_per_m2": 2.72, "asymmetry": 0.43}, "C12": {"Vzz_1e21_V_per_m2": 2.71, "asymmetry": 0.41}, "N1": {"Vzz_1e21_V_per_m2": -7.45, "asymmetry": 0.44, "isotope": "14N", "quadrupole_coupling_size_MHz": 3.68, "highest_NQR_line_MHz": 3.16}, "N2": {"Vzz_1e21_V_per_m2": -7.72, "asymmetry": 0.26, "isotope": "14N", "quadrupole_coupling_size_MHz": 3.81, "highest_NQR_line_MHz": 3.11}, "N3": {"Vzz_1e21_V_per_m2": -7.4, "asymmetry": 0.3, "isotope": "14N", "quadrupole_coupling_size_MHz": 3.66, "highest_NQR_line_MHz": 3.02}, "N4": {"Vzz_1e21_V_per_m2": -6.64, "asymmetry": 0.57, "isotope": "14N", "quadrupole_coupling_size_MHz": 3.28, "highest_NQR_line_MHz": 2.93}, "N5": {"Vzz_1e21_V_per_m2": -6.57, "asymmetry": 0.56, "isotope": "14N", "quadrupole_coupling_size_MHz": 3.25, "highest_NQR_line_MHz": 2.89}, "N6": {"Vzz_1e21_V_per_m2": -5.95, "asymmetry": 0.84, "isotope": "14N", "quadrupole_coupling_size_MHz": 2.94, "highest_NQR_line_MHz": 2.82}, "N7": {"Vzz_1e21_V_per_m2": -6.02, "asymmetry": 0.8, "isotope": "14N", "quadrupole_coupling_size_MHz": 2.98, "highest_NQR_line_MHz": 2.82}, "N8": {"Vzz_1e21_V_per_m2": -8.01, "asymmetry": 0.25, "isotope": "14N", "quadrupole_coupling_size_MHz": 3.96, "highest_NQR_line_MHz": 3.22}, "N9": {"Vzz_1e21_V_per_m2": -6.63, "asymmetry": 0.9, "isotope": "14N", "quadrupole_coupling_size_MHz": 3.28, "highest_NQR_line_MHz": 3.2}, "N10": {"Vzz_1e21_V_per_m2": -7.43, "asymmetry": 0.28, "isotope": "14N", "quadrupole_coupling_size_MHz": 3.67, "highest_NQR_line_MHz": 3.01}, "N11": {"Vzz_1e21_V_per_m2": -6.73, "asymmetry": 0.53, "isotope": "14N", "quadrupole_coupling_size_MHz": 3.32, "highest_NQR_line_MHz": 2.93}, "N12": {"Vzz_1e21_V_per_m2": -7.28, "asymmetry": 0.49, "isotope": "14N", "quadrupole_coupling_size_MHz": 3.6, "highest_NQR_line_MHz": 3.14}, "N13": {"Vzz_1e21_V_per_m2": -7.99, "asymmetry": 0.24, "isotope": "14N", "quadrupole_coupling_size_MHz": 3.95, "highest_NQR_line_MHz": 3.2}, "N14": {"Vzz_1e21_V_per_m2": -5.99, "asymmetry": 0.8, "isotope": "14N", "quadrupole_coupling_size_MHz": 2.96, "highest_NQR_line_MHz": 2.81}, "N15": {"Vzz_1e21_V_per_m2": -7.76, "asymmetry": 0.24, "isotope": "14N", "quadrupole_coupling_size_MHz": 3.84, "highest_NQR_line_MHz": 3.11}, "N16": {"Vzz_1e21_V_per_m2": -6.71, "asymmetry": 0.52, "isotope": "14N", "quadrupole_coupling_size_MHz": 3.32, "highest_NQR_line_MHz": 2.92}, "N17": {"Vzz_1e21_V_per_m2": -6.77, "asymmetry": 0.87, "isotope": "14N", "quadrupole_coupling_size_MHz": 3.35, "highest_NQR_line_MHz": 3.24}, "N18": {"Vzz_1e21_V_per_m2": -6.0, "asymmetry": 0.83, "isotope": "14N", "quadrupole_coupling_size_MHz": 2.97, "highest_NQR_line_MHz": 2.84}, "H1": {"Vzz_1e21_V_per_m2": 3.44, "asymmetry": 0.21, "isotope": "2H", "quadrupole_coupling_size_MHz": 0.238, "highest_NQR_line_MHz": 0.191}, "H2": {"Vzz_1e21_V_per_m2": 3.46, "asymmetry": 0.22, "isotope": "2H", "quadrupole_coupling_size_MHz": 0.239, "highest_NQR_line_MHz": 0.193}, "H3": {"Vzz_1e21_V_per_m2": 3.45, "asymmetry": 0.22, "isotope": "2H", "quadrupole_coupling_size_MHz": 0.238, "highest_NQR_line_MHz": 0.192}, "H4": {"Vzz_1e21_V_per_m2": 3.46, "asymmetry": 0.2, "isotope": "2H", "quadrupole_coupling_size_MHz": 0.239, "highest_NQR_line_MHz": 0.191}, "Cl1": {"Vzz_1e21_V_per_m2": 1.95, "asymmetry": 0.5, "Vzz_axis": "at 79° to its shortest bond (to Li)", "isotope": "35Cl", "quadrupole_coupling_size_MHz": 3.85, "highest_NQR_line_MHz": 2.01}, "Cl2": {"Vzz_1e21_V_per_m2": 2.39, "asymmetry": 0.59, "Vzz_axis": "at 76° to its shortest bond (to Li)", "isotope": "35Cl", "quadrupole_coupling_size_MHz": 4.73, "highest_NQR_line_MHz": 2.5}}}, "ground_state": {"method": "r²SCAN+rVV10", "program": "dft", "energy_above_hull_meV_per_atom": 42, "magnetic_order": "none"}, "notes_on_the_results": {"notes": ["By Löwdin's projections, Cl1's p orbital along the axis of Vzz holds 1.91 electrons, and the two across it 1.92 each on average; Cl2's p orbital along the axis of Vzz holds 1.91 electrons, and the two across it 1.92 each on average. These counts move charge from anions to cations, so they compare only between sites with like neighbours, and to about 0.03 electron. In our tests an imbalance of under 0.2 electron followed the gradient poorly.", "Where the asymmetry is near 1, Vzz's sign and axis say little."]}, "run_times": {"this_property": ["r²SCAN+rVV10 single point with electric field gradients (40 atoms, 120 k-points): 45 s on 16 vCPUs (Intel Xeon).", "r²SCAN+rVV10 single point (40 atoms, 120 k-points): 83 s on 16 vCPUs (Intel Xeon).", "Together these used 34 vCPU-minutes."]}}